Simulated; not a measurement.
{"material": "amorphous Si₇₀Zn₂₄Al₆ oxide", "nominal_atomic_percent": {"Al": 2.2, "O": 63.37, "Si": 25.64, "Zn": 8.79}, "how_its_cells_were_made": "The learned potential PET-MAD-S 1.6 cooled 6 melts of about 101 atoms (starting temperature 3900 to 4200 K) at 85 to 93 K/ps, with its pressure corrected to DFT's, to 45% of their starting temperature, and then to 300 K in a few ps. VASP, in r²SCAN+rVV10 without spin, then relaxed each glass's atoms and volume at 0 K. Springs kept the hot anions from pairing. So fast a quench leaves more disorder than a real glass has, and the composition may really crystallise or unmix.", "cells": 6, "density": {"method": "The volume that VASP's r²SCAN+rVV10 gave after the learned potential's quench.", "known_error": "It was 4% from the measured density (root mean square) in 45 oxide glasses and dense films.", "g_per_cm3": 2.74}, "thermal_conductivity": {"method": "Calculated by the harmonic theory of Allen and Feldman, in r²SCAN+rVV10 without spin, by our plane-wave PAW DFT code. That relaxed each cell's atoms again at its volume, to 0.003 eV/Å, and found its force constants by perturbation theory, at 500 eV and Γ. They were interpolated to 4×4×4 wavevectors, with the long-ranged forces of the Born charges. A mode's diffusivity sums its couplings to the others by the heat flux, and we gave that sum's delta function a Gaussian's standard deviation of 1.4 meV, which is four spacings of the lower half of the modes. The modes have Bose–Einstein statistics, and the structure is frozen at every temperature. Anharmonicity, the long free paths of sound waves, any electrons' heat and a film's interfaces are left out.", "known_error": "It usually reads low, and it failed its check on films. For about 55 bulk oxide glasses at room temperature, it gave a median 0.8 of the measured value, and 0.65 to 1.1 for eight in ten. About a quarter of those were measured as diffusivities, which we multiplied by our own heat capacities. For 19 oxide and nitride films the median was 0.8 too, but that range was 0.5 to 1.6, and it predicted the changes between one laboratory's films no better than assuming none. In–Zn and In–Ga–Zn oxides read 0.45 to 0.75, and no oxide of Hf or Zr could be checked. Other temperatures are nearly unchecked, and the cold values can be much lower still, as Si₃N₄'s was at 100 K.", "numerical_tests": "In tests on three to fourteen oxide cells each, other k-points, a higher cutoff or HSE06 moved the value at 300 K by under 2%. Twice the atoms moved Al₂O₃'s by 2%, and SiO₂'s by −1 ± 8%. VASP's force constants, with our own sum, agreed within 3% in two cells.", "cautions": ["Some of these results are doubtful; see the notes after them."], "at_300_k_w_per_m_k": 0.789, "its_standard_error_over_the_cells": 0.004, "by_cell_at_300_k_w_per_m_k": {"1": 0.78, "2": 0.793, "3": 0.776, "4": 0.787, "5": 0.798, "6": 0.798}, "thermal_diffusivity_at_300_k_mm2_per_s": 0.434, "by_temperature_w_per_m_k": {"100 K": 0.418, "150 K": 0.563, "200 K": 0.663, "250 K": 0.735, "300 K": 0.789, "400 K": 0.863, "500 K": 0.909, "600 K": 0.939}, "notes_on_the_results": {"cautions": ["In cells 3 and 4, some interpolated modes away from Γ are imaginary, and are left out."]}}, "minimum_thermal_conductivity": {"method": "Cahill and Pohl's formula, for comparison, with the speeds of sound from Voigt's averages of VASP's r²SCAN+rVV10 elastic constants. For those a learned potential proposed how the ions follow a strain.", "known_error": "For about 75 oxides and nitrides, the value at 300 K was a median 1.0 times the measured one, and 0.7 to 1.6 for eight in ten. Such cells' Young's moduli average about a fifth under the measured ones, so the speeds are probably a tenth low.", "longitudinal_and_transverse_speeds_km_per_s": [5.04, 2.92], "at_300_k_w_per_m_k": 0.92, "at_high_temperature_w_per_m_k": 1.0}, "thermodynamics": {"method": "Our harmonic sums over the same r²SCAN+rVV10 modes of our DFT code, at constant volume.", "known_error": "They weren't checked against measurements. They leave out anharmonicity, expansion, the glass transition and the configurational entropy.", "heat_capacity_j_per_g_k": {"100 K": 0.264, "150 K": 0.394, "200 K": 0.501, "250 K": 0.589, "300 K": 0.662, "400 K": 0.772, "500 K": 0.846, "600 K": 0.896}, "vibrational_entropy_at_300_k_j_per_k_and_mole_of_atoms": 16.3, "zero_point_energy_mev_per_atom": 95.5}, "vibrations": {"method": "Our sums over the same harmonic r²SCAN+rVV10 modes and Allen–Feldman diffusivities of our DFT code, with the cells pooled. A participation ratio is 1 where all atoms share a mode's energy equally.", "known_error": "They weren't checked against measurements. In four cells of various glasses, VASP's wavenumbers agreed within about 5 cm⁻¹ (root mean square). So small a cell describes the lowest band poorly, and overstates a localised mode's participation ratio.", "columns": ["per cent of the modes", "their mean diffusivity in mm²/s", "per cent of the conductivity at 300 K", "their mean participation ratio at Γ", "per cent of the infrared intensity at Γ, by the Born charges of every cell"], "by_wavenumber_per_cm": {"0 to 100": [8.7, 0.702, 22.0, 0.27, 0.4], "100 to 200": [13.7, 0.588, 28.3, 0.4, 1.1], "200 to 300": [11.8, 0.473, 18.1, 0.45, 1.5], "300 to 400": [12.7, 0.371, 13.6, 0.46, 4.6], "400 to 500": [11.4, 0.282, 8.2, 0.42, 10.2], "500 to 600": [6.6, 0.247, 3.5, 0.32, 4.6], "600 to 700": [5.0, 0.244, 2.1, 0.29, 3.6], "700 to 800": [5.9, 0.223, 1.8, 0.26, 4.0], "800 to 900": [4.5, 0.094, 0.5, 0.14, 6.9], "900 to 1000": [4.5, 0.089, 0.3, 0.09, 16.6], "1000 to 1100": [7.7, 0.174, 0.8, 0.17, 29.6], "1100 to 1200": [6.0, 0.244, 0.7, 0.15, 14.2], "1200 to 1300": [1.6, 0.19, 0.1, 0.07, 2.6]}}, "dielectric_response": {"method": "Perturbation theory in r²SCAN+rVV10 by our DFT code, on a shifted 2×2×2 mesh, with the ions' part from the harmonic modes at Γ. One soft mode can dominate that part in a cell, so these are medians over every cell.", "known_error": "These weren't themselves checked against measurements. In 356 oxide cells both constants were a median 2% above those of a method in VASP, whose static constant erred by about 25% against measured oxides. That one was 1.6 to 1.8 times too high for five of nine films with much La or Zr, and only 0.4 to 0.6 of the four highest measured constants, those of Nb₂O₅, SrTa₂O₆, LaLuO₃ and a bismuth borate.", "electronic_dielectric_constant": 2.37, "static_dielectric_constant": 5.45, "mean_born_charges_e": {"Al": 2.68, "O": -1.66, "Si": 3.2, "Zn": 1.95}}, "run_times": ["r²SCAN+rVV10 relaxation, perturbation theory with a field and Allen–Feldman sums in our DFT code, 6 runs (101 atoms): 475 to 542 s each on 16 vCPUs (AMD EPYC)."]}